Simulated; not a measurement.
{"formula": "Sb2S3", "space_group": "C2/m", "property": "point defect", "of": {"defect": "Sb on S's site", "site": ["S", "4i", 0.1342, 0, 1.0729]}, "method": {"name": "HSE06 supercell at one k-point, with the atoms held where r²SCAN+rVV10 left them after a search in PBEsol, and corrected for its size", "program": "VASP 6.6.1, with our DFT code for the band gap and the permittivities, and pydefect 0.10.1 for the correction"}, "notes": ["Only the nearest neighbours are listed, so longer bonds may be left out.", "The remaining notes are on the crystal's structure and ground state.", "The gap in r²SCAN+rVV10 is typically 20 to 30% too narrow, by our tests."], "caution": "Some of these results are doubtful; see the notes after them.", "structure": {"cell": {"a": 13.762, "b": 3.805, "c": 11.176, "beta": 80.95}, "sites": [["Sb", "4i", 0.1284, 0, 0.4894], ["Sb", "4i", 0.2847, 0, 0.8319], ["S", "4i", 0.1342, 0, 1.0729], ["S", "4i", 0.2925, 0, 0.3682], ["S", "4i", 0.4263, 0, 0.6556]], "relaxed_in": "r²SCAN+rVV10", "starting_structure": "a guess, made by putting other elements into a known structure and scaling its cell"}, "values": {"host_band_gap_eV": 1.61, "stable_charges": [1, -1], "transition_levels": [{"charges": "+1/-1", "above_valence_band_eV": 0.89, "below_conduction_band_eV": 0.72}]}, "ground_state": {"method": "r²SCAN+rVV10", "program": "our DFT code", "energy_above_hull_meV_per_atom": 50, "magnetic_order": "none"}, "notes_on_the_results": {"notes": ["Charges from +1 to −1 were calculated, in a supercell of 50 atoms whose images lie 11.2 Å apart. There, at one mean-value k-point, away from Γ, VASP relaxed eleven defect structures with PBEsol, and then, with r²SCAN+rVV10, the best at each charge that the defect held. A relaxation stops, often at its first step in the second functional, once it is predicted to gain under 4 meV more in the first or 8 meV in the second, and that gain is counted. One that runs out of steps may have up to 50 meV left. The size correction (after Kumagai and Oba) uses a static permittivity of 9 to 70 by axis. Of three sites it is on the one that is lowest at a charge of −1, by 0.26 and 0.30 eV in PBEsol. Its other charges were started only there, and on another site its levels may differ.", "VASP then ran HSE06 on three of the defect's structures and on the perfect cell, with the atoms held. Those are the states that were stable in r²SCAN or might become so, and the hybrid hasn't tested any other charge. The valence-band top is the perfect cell's highest level, moved by r²SCAN's step from its k-point to the true top, and the gap of 1.6 eV is HSE06's by our DFT code. These values leave out spin–orbit coupling, which narrows the ground state's gap by 0.04 eV.", "As the Fermi level rises through the gap, the defect's charge goes from +1 to −1. (+1/−1) lies 0.89 eV above the valence-band top and 0.72 eV below the conduction-band bottom. It takes more than one electron at once (negative U), and there the charge 0 lies 0.19 eV higher.", "Counting from the valence-band top, the study from r²SCAN+rVV10's energies, in the same gap, has (+1/−1) at 0.82 eV.", "At a charge of −1, it has 3 Sb at 2.87 to 3.03 Å, where S had 3 Sb at 2.52 to 3.13 Å, and lies 0.6 Å off the site. At a charge of +1, it has 1 S at 2.51 Å and 2 Sb at 2.86 to 2.97 Å, where S had 2 Sb at 2.52 Å, and lies 0.8 Å off the site.", "The remaining notes are on the crystal's structure and ground state.", "The crystal's relaxation moved far from the starting structure.", "Started from a learned potential's guess instead, DFT relaxes the crystal into another form, with space group C2/m and 26.08 Å³ per atom, which is 12 meV per atom lower.", "The crystal lies 50 meV per atom above another structure of this formula, one from the Materials Project in space group Pnma."], "on_the_method": {"known_error": "This sort of defect wasn't checked systematically, but donors' levels deeper than 0.1 eV were 0.3 eV from measured ones on average, and anion vacancies' 0.5 eV."}}, "run_times": {"this_property": ["Our DFT code, r²SCAN single point, 2 runs (10 atoms): 7 s (36 k-points) and 14 s (144 k-points) on 4 vCPUs (AMD EPYC).", "Our DFT code, r²SCAN single point with band energies (10 atoms, 36 k-points, bands at 98 k-points): 6 s on 16 vCPUs (AMD EPYC).", "Our DFT code, r²SCAN single point with band energies, 2 runs (10 atoms, 36 k-points): 9 s (bands at 15 k-points) and 12 s (bands at 31 k-points) on 4 vCPUs (AMD EPYC).", "Our DFT code, HSE06 single point with band energies (10 atoms, 60 k-points, bands at 3 k-points): 2.5 min on 16 vCPUs (AMD EPYC).", "Our DFT code, r²SCAN single point with band energies (10 atoms, 96 k-points, bands at 4 k-points): 12 s on 4 vCPUs (Intel Xeon).", "Our DFT code, r²SCAN DFPT Γ-point phonons, permittivity and Born charges with their ground state (10 atoms, 96 k-points, further k-points of its own for the field's response): 47 s on 16 vCPUs (AMD EPYC).", "Our DFT code, r²SCAN DFPT Γ-point phonons with their ground state (10 atoms, 405 k-points): 82 s on 16 vCPUs (AMD EPYC).", "pydefect, finite-size charge corrections, 12 runs: 2 to 3 s each on 4 vCPUs (AMD EPYC), summing to 27 s.", "Its runs, timed or not, include those on the perfect crystal, and the semilocal search for the defect's structures."]}}